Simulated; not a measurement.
{"series": "A free film of a compound in the phase polar orthorhombic (Pca2₁) with (010) faces, 4 layers of cations thick, with its lattice free, bare", "what_changes": "the compound", "about": "These values are gathered from the members' own records, and the series may have further members that aren't given here. A pair of members is compared in the methods that have both. The methods disagree on it if two put it in opposite orders, each by more than any stated margin, and it's otherwise too close to tell if one is within that margin. Signs are counted likewise. A percentage is null where the mean size is within the margin. Agreement between methods doesn't show that they're right.", "quantities": [{"quantity": "the mean surface energy of its two faces, in J/m²", "methods_and_checks": ["Single points, in VASP unless another code is named, on r²SCAN+rVV10 structures that the learned potential PET-MAD searched, at 0 K with static nuclei. One-shot HSE06 is HSE06's energy and levels on r²SCAN+rVV10's orbitals, without self-consistency. r²SCAN+rVV10's bare surface energies, as means over Wulff shapes, against 17 measured on oxides, nearly all by calorimetry on powders: 28% off on average (our mark is 25%), and 7 are too large in size; the changes between them are 79% off (mark 50%), and 37 of 49 go the right way. This missed our marks. The measurements disagree too: monoclinic ZrO2 has 3.45 J/m² by its heat of solution (Radha et al., 2009), and 1.93 by that of adsorbing water (Drazin and Castro, 2015). r²SCAN+rVV10's shifts of the outer atoms, against 18 from diffraction on TiO2, Al2O3, MgO and ZnO: 64% off on average (our mark is 40%), and 12 are too large in size; 16 of 18 have the right sign. This missed our marks. A search with twice the effort, from another seed, found a lower form, by over 0.02 J/m², in 0 of 40 bare films that keep their phase. The largest gain was 0.00 J/m², or 0% of their mean surface energy. The records give the forms so found, but a film with no such start may have missed as much."], "members": [{"member": "HfO2", "note": "It isn't the lowest form, as even at the crystal's own lattice a film that we count as having left this phase lies 0.38 J/m² lower in r²SCAN+rVV10.", "r²SCAN+rVV10": 2.286, "r²SCAN": 2.032, "PBEsol": 1.874, "LDA": 2.104, "one-shot HSE06": 1.884, "HSE06": 1.879}, {"member": "ZrO2", "note": "It isn't the lowest form, as even at the crystal's own lattice a film that we count as having left this phase lies 0.29 J/m² lower in r²SCAN+rVV10.", "r²SCAN+rVV10": 2.045, "r²SCAN": 1.809, "PBEsol": 1.665, "LDA": 1.899, "one-shot HSE06": 1.694, "HSE06": 1.69}, {"member": "Hf0.5Zr0.5O2", "note": "It isn't the lowest form, as even at the crystal's own lattice a film that we count as having left this phase lies 0.31 J/m² lower in r²SCAN+rVV10.", "r²SCAN+rVV10": 2.154, "r²SCAN": 1.909, "PBEsol": 1.761, "LDA": 1.994, "one-shot HSE06": 1.78, "HSE06": 1.776}], "agreement": {"margin": 0.02, "all methods": {"on_each_member's_sign": {"agree": 3, "disagree": 0}, "on_each_pair's_order": {"agree": 3, "disagree": 0}}, "r²SCAN against r²SCAN+rVV10": {"on_each_member's_sign": {"agree": 3, "disagree": 0}, "on_each_pair's_order": {"agree": 3, "disagree": 0}, "mean_difference": -0.245, "mean_absolute_difference_as_percent_of_the_mean_size": 11.3, "mean_absolute_difference_in_changes_between_members_as_percent_of_their_mean_size": 7.5}, "PBEsol against r²SCAN+rVV10": {"on_each_member's_sign": {"agree": 3, "disagree": 0}, "on_each_pair's_order": {"agree": 3, "disagree": 0}, "mean_difference": -0.395, "mean_absolute_difference_as_percent_of_the_mean_size": 18.3, "mean_absolute_difference_in_changes_between_members_as_percent_of_their_mean_size": 13.3}, "LDA against r²SCAN+rVV10": {"on_each_member's_sign": {"agree": 3, "disagree": 0}, "on_each_pair's_order": {"agree": 3, "disagree": 0}, "mean_difference": -0.163, "mean_absolute_difference_as_percent_of_the_mean_size": 7.5, "mean_absolute_difference_in_changes_between_members_as_percent_of_their_mean_size": 14.9}, "one-shot HSE06 against r²SCAN+rVV10": {"on_each_member's_sign": {"agree": 3, "disagree": 0}, "on_each_pair's_order": {"agree": 3, "disagree": 0}, "mean_difference": -0.376, "mean_absolute_difference_as_percent_of_the_mean_size": 17.4, "mean_absolute_difference_in_changes_between_members_as_percent_of_their_mean_size": 21.2}, "HSE06 against r²SCAN+rVV10": {"on_each_member's_sign": {"agree": 3, "disagree": 0}, "on_each_pair's_order": {"agree": 3, "disagree": 0}, "mean_difference": -0.38, "mean_absolute_difference_as_percent_of_the_mean_size": 17.6, "mean_absolute_difference_in_changes_between_members_as_percent_of_their_mean_size": 21.6}}}, {"quantity": "the film's energy over the compound's usual crystal, in meV per cation", "methods_and_checks": ["Single points, in VASP unless another code is named, on r²SCAN+rVV10 structures that the learned potential PET-MAD searched, at 0 K with static nuclei. One-shot HSE06 is HSE06's energy and levels on r²SCAN+rVV10's orbitals, without self-consistency. r²SCAN+rVV10's bare surface energies, as means over Wulff shapes, against 17 measured on oxides, nearly all by calorimetry on powders: 28% off on average (our mark is 25%), and 7 are too large in size; the changes between them are 79% off (mark 50%), and 37 of 49 go the right way. This missed our marks. The measurements disagree too: monoclinic ZrO2 has 3.45 J/m² by its heat of solution (Radha et al., 2009), and 1.93 by that of adsorbing water (Drazin and Castro, 2015). r²SCAN+rVV10's shifts of the outer atoms, against 18 from diffraction on TiO2, Al2O3, MgO and ZnO: 64% off on average (our mark is 40%), and 12 are too large in size; 16 of 18 have the right sign. This missed our marks. A search with twice the effort, from another seed, found a lower form, by over 0.02 J/m², in 0 of 40 bare films that keep their phase. The largest gain was 0.00 J/m², or 0% of their mean surface energy. The records give the forms so found, but a film with no such start may have missed as much."], "members": [{"member": "HfO2", "note": "It isn't the lowest form, as even at the crystal's own lattice a film that we count as having left this phase lies 0.38 J/m² lower in r²SCAN+rVV10.", "r²SCAN+rVV10": 983.6, "r²SCAN": 896.1, "PBEsol": 829.8, "LDA": 912.7, "one-shot HSE06": 845.8, "HSE06": 844.0}, {"member": "ZrO2", "note": "It isn't the lowest form, as even at the crystal's own lattice a film that we count as having left this phase lies 0.29 J/m² lower in r²SCAN+rVV10.", "r²SCAN+rVV10": 890.2, "r²SCAN": 806.8, "PBEsol": 748.8, "LDA": 834.4, "one-shot HSE06": 770.9, "HSE06": 769.9}, {"member": "Hf0.5Zr0.5O2", "note": "It isn't the lowest form, as even at the crystal's own lattice a film that we count as having left this phase lies 0.31 J/m² lower in r²SCAN+rVV10.", "r²SCAN+rVV10": 931.6, "r²SCAN": 846.0, "PBEsol": 785.2, "LDA": 869.8, "one-shot HSE06": 804.0, "HSE06": 802.6}], "agreement": {"margin": 4.0, "all methods": {"on_each_member's_sign": {"agree": 3, "disagree": 0}, "on_each_pair's_order": {"agree": 3, "disagree": 0}}, "r²SCAN against r²SCAN+rVV10": {"on_each_member's_sign": {"agree": 3, "disagree": 0}, "on_each_pair's_order": {"agree": 3, "disagree": 0}, "mean_difference": -85.5, "mean_absolute_difference_as_percent_of_the_mean_size": 9.1, "mean_absolute_difference_in_changes_between_members_as_percent_of_their_mean_size": 4.4}, "PBEsol against r²SCAN+rVV10": {"on_each_member's_sign": {"agree": 3, "disagree": 0}, "on_each_pair's_order": {"agree": 3, "disagree": 0}, "mean_difference": -147.0, "mean_absolute_difference_as_percent_of_the_mean_size": 15.7, "mean_absolute_difference_in_changes_between_members_as_percent_of_their_mean_size": 13.3}, "LDA against r²SCAN+rVV10": {"on_each_member's_sign": {"agree": 3, "disagree": 0}, "on_each_pair's_order": {"agree": 3, "disagree": 0}, "mean_difference": -62.8, "mean_absolute_difference_as_percent_of_the_mean_size": 6.7, "mean_absolute_difference_in_changes_between_members_as_percent_of_their_mean_size": 16.2}, "one-shot HSE06 against r²SCAN+rVV10": {"on_each_member's_sign": {"agree": 3, "disagree": 0}, "on_each_pair's_order": {"agree": 3, "disagree": 0}, "mean_difference": -128.0, "mean_absolute_difference_as_percent_of_the_mean_size": 13.7, "mean_absolute_difference_in_changes_between_members_as_percent_of_their_mean_size": 19.8}, "HSE06 against r²SCAN+rVV10": {"on_each_member's_sign": {"agree": 3, "disagree": 0}, "on_each_pair's_order": {"agree": 3, "disagree": 0}, "mean_difference": -130.0, "mean_absolute_difference_as_percent_of_the_mean_size": 13.9, "mean_absolute_difference_in_changes_between_members_as_percent_of_their_mean_size": 20.7}}}, {"quantity": "the film's gap, in eV", "methods_and_checks": ["Single points, in VASP unless another code is named, on r²SCAN+rVV10 structures that the learned potential PET-MAD searched, at 0 K with static nuclei. One-shot HSE06 is HSE06's energy and levels on r²SCAN+rVV10's orbitals, without self-consistency. The crystals' ionisation energies in HSE06, one-shot or self-consistent, against 9 from photoemission on oxides and GaN: 7% off on average (our mark is 10%), and 3 are too large in size; the changes between them are 71% off (mark 50%), and 24 of 27 go the right way. This missed our marks. A search with twice the effort, from another seed, found a lower form, by over 0.02 J/m², in 0 of 40 bare films that keep their phase. The largest gain was 0.00 J/m², or 0% of their mean surface energy. The records give the forms so found, but a film with no such start may have missed as much. One-shot gaps are wider than self-consistent ones by 10% in TiO2, 32% in CeO2, and within 5% of them in our other compounds that had both."], "members": [{"member": "HfO2", "note": "It isn't the lowest form, as even at the crystal's own lattice a film that we count as having left this phase lies 0.38 J/m² lower in r²SCAN+rVV10.", "r²SCAN+rVV10": 4.26, "one-shot HSE06": 5.45, "HSE06": 5.33}, {"member": "ZrO2", "note": "It isn't the lowest form, as even at the crystal's own lattice a film that we count as having left this phase lies 0.29 J/m² lower in r²SCAN+rVV10.", "r²SCAN+rVV10": 4.05, "one-shot HSE06": 5.2, "HSE06": 5.1}, {"member": "Hf0.5Zr0.5O2", "note": "It isn't the lowest form, as even at the crystal's own lattice a film that we count as having left this phase lies 0.31 J/m² lower in r²SCAN+rVV10.", "r²SCAN+rVV10": 4.12, "one-shot HSE06": 5.28, "HSE06": 5.17}], "agreement": {"margin": 0.05, "all methods": {"on_each_member's_sign": {"agree": 3, "disagree": 0}, "on_each_pair's_order": {"agree": 3, "disagree": 0}}, "one-shot HSE06 against r²SCAN+rVV10": {"on_each_member's_sign": {"agree": 3, "disagree": 0}, "on_each_pair's_order": {"agree": 3, "disagree": 0}, "mean_difference": 1.17, "mean_absolute_difference_as_percent_of_the_mean_size": 28.2, "mean_absolute_difference_in_changes_between_members_as_percent_of_their_mean_size": 19.0}, "HSE06 against r²SCAN+rVV10": {"on_each_member's_sign": {"agree": 3, "disagree": 0}, "on_each_pair's_order": {"agree": 3, "disagree": 0}, "mean_difference": 1.06, "mean_absolute_difference_as_percent_of_the_mean_size": 25.5, "mean_absolute_difference_in_changes_between_members_as_percent_of_their_mean_size": 9.5}}}, {"quantity": "the crystal's ionisation energy through the film's faces, as their mean, in eV", "methods_and_checks": ["Single points, in VASP unless another code is named, on r²SCAN+rVV10 structures that the learned potential PET-MAD searched, at 0 K with static nuclei. One-shot HSE06 is HSE06's energy and levels on r²SCAN+rVV10's orbitals, without self-consistency. The crystals' ionisation energies in HSE06, one-shot or self-consistent, against 9 from photoemission on oxides and GaN: 7% off on average (our mark is 10%), and 3 are too large in size; the changes between them are 71% off (mark 50%), and 24 of 27 go the right way. This missed our marks. A search with twice the effort, from another seed, found a lower form, by over 0.02 J/m², in 0 of 40 bare films that keep their phase. The largest gain was 0.00 J/m², or 0% of their mean surface energy. The records give the forms so found, but a film with no such start may have missed as much. One-shot gaps are wider than self-consistent ones by 10% in TiO2, 32% in CeO2, and within 5% of them in our other compounds that had both."], "members": [{"member": "HfO2", "note": "It isn't the lowest form, as even at the crystal's own lattice a film that we count as having left this phase lies 0.38 J/m² lower in r²SCAN+rVV10.", "r²SCAN+rVV10": 7.99, "one-shot HSE06": 8.75, "HSE06": 8.75}, {"member": "ZrO2", "note": "It isn't the lowest form, as even at the crystal's own lattice a film that we count as having left this phase lies 0.29 J/m² lower in r²SCAN+rVV10.", "r²SCAN+rVV10": 7.8, "one-shot HSE06": 8.55, "HSE06": 8.57}, {"member": "Hf0.5Zr0.5O2", "note": "It isn't the lowest form, as even at the crystal's own lattice a film that we count as having left this phase lies 0.31 J/m² lower in r²SCAN+rVV10.", "r²SCAN+rVV10": 7.87, "one-shot HSE06": 8.62, "HSE06": 8.64}], "agreement": {"margin": 0.05, "all methods": {"on_each_member's_sign": {"agree": 3, "disagree": 0}, "on_each_pair's_order": {"agree": 3, "disagree": 0}}, "one-shot HSE06 against r²SCAN+rVV10": {"on_each_member's_sign": {"agree": 3, "disagree": 0}, "on_each_pair's_order": {"agree": 3, "disagree": 0}, "mean_difference": 0.753, "mean_absolute_difference_as_percent_of_the_mean_size": 9.6, "mean_absolute_difference_in_changes_between_members_as_percent_of_their_mean_size": 5.3}, "HSE06 against r²SCAN+rVV10": {"on_each_member's_sign": {"agree": 3, "disagree": 0}, "on_each_pair's_order": {"agree": 3, "disagree": 0}, "mean_difference": 0.767, "mean_absolute_difference_as_percent_of_the_mean_size": 9.7, "mean_absolute_difference_in_changes_between_members_as_percent_of_their_mean_size": 5.3}}}, {"quantity": "the mean strain of the free lattice, in per cent", "methods_and_checks": ["Single points, in VASP unless another code is named, on r²SCAN+rVV10 structures that the learned potential PET-MAD searched, at 0 K with static nuclei. One-shot HSE06 is HSE06's energy and levels on r²SCAN+rVV10's orbitals, without self-consistency. It hasn't been checked against measurements. A search with twice the effort, from another seed, found a lower form, by over 0.02 J/m², in 0 of 40 bare films that keep their phase. The largest gain was 0.00 J/m², or 0% of their mean surface energy. The records give the forms so found, but a film with no such start may have missed as much."], "members": [{"member": "HfO2", "note": "It isn't the lowest form, as even at the crystal's own lattice a film that we count as having left this phase lies 0.38 J/m² lower in r²SCAN+rVV10.", "r²SCAN+rVV10": 0.4}, {"member": "ZrO2", "note": "It isn't the lowest form, as even at the crystal's own lattice a film that we count as having left this phase lies 0.29 J/m² lower in r²SCAN+rVV10.", "r²SCAN+rVV10": 0.49}, {"member": "Hf0.5Zr0.5O2", "note": "It isn't the lowest form, as even at the crystal's own lattice a film that we count as having left this phase lies 0.31 J/m² lower in r²SCAN+rVV10.", "r²SCAN+rVV10": 0.46}]}, {"quantity": "the polar shift in the film's middle, as a percentage of the crystal's", "methods_and_checks": ["Single points, in VASP unless another code is named, on r²SCAN+rVV10 structures that the learned potential PET-MAD searched, at 0 K with static nuclei. One-shot HSE06 is HSE06's energy and levels on r²SCAN+rVV10's orbitals, without self-consistency. It hasn't been checked against measurements. A search with twice the effort, from another seed, found a lower form, by over 0.02 J/m², in 0 of 40 bare films that keep their phase. The largest gain was 0.00 J/m², or 0% of their mean surface energy. The records give the forms so found, but a film with no such start may have missed as much."], "members": [{"member": "HfO2", "note": "It isn't the lowest form, as even at the crystal's own lattice a film that we count as having left this phase lies 0.38 J/m² lower in r²SCAN+rVV10.", "r²SCAN+rVV10": 104.0}, {"member": "ZrO2", "note": "It isn't the lowest form, as even at the crystal's own lattice a film that we count as having left this phase lies 0.29 J/m² lower in r²SCAN+rVV10.", "r²SCAN+rVV10": 108.0}, {"member": "Hf0.5Zr0.5O2", "note": "It isn't the lowest form, as even at the crystal's own lattice a film that we count as having left this phase lies 0.31 J/m² lower in r²SCAN+rVV10.", "r²SCAN+rVV10": 106.0}]}]}